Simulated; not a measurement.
{"what": "Modifying a surface, as before an etch: added Br, on bare Ag(111)", "coverage": "9 Br atoms in the cell, which is 10.4 per nm², or 3/4 for each (1×1) cell of the unreconstructed face", "series": "The coverage changes, through 1, 3, 4, 6, 9 and 12 in the cell.", "method": "Plane-wave PAW DFT in our DFT code, with a smooth cutoff centred on 570 eV, a shifted 4×4 mesh, a dipole correction, and Gaussian smearing of 0.2 eV, extrapolated to zero. Slabs and gases were relaxed in r²SCAN+rVV10. RPBE and rev-vdW-DF2 are single points on the r²SCAN+rVV10 structures and lattice, and of those only rev-vdW-DF2 has dispersion. The cell keeps the untreated lattice, so a modified layer can be strained. Energies have no zero-point, thermal or spin–orbit terms, and none is a barrier. Each slab's energy had a search for lower electronic states, spin-polarised ones included. Each gas is the lowest of a few shapes, in each functional's own lowest spin, which needn't be the measured ground state.", "starting_surface": "Ag₆₀, over 86.3 Å². The slab was cut from the bulk crystal, with 5 atomic layers. The lowest 2 are held at the bulk's places.", "search": "Basin hopping with short anneals, on the learned potentials PET-MAD-XS and PET-MAD-S (1.6), which have no spin, tried 11,531 structures, with the added atoms on the surface, in its bonds and beneath it. From the lowest, 400 more were tried on another learned potential. The lowest structures on like materials, at a lower coverage (repeated at other sites) and with other added elements were also tried here, first on a learned potential. The surface's own atoms could move, but none was added or lost. A structure didn't count if a molecule had come off, if two like added atoms had bonded, if one lay among the held atoms, or if it stood over 6 Å above the starting top. DFT calculated 20 of them and relaxed 18, with PET-MAD-S choosing the optimiser's steps. DFT ranked them without spin, apart from the few that had a search for lower states. The lowest in this cell needn't be the real surface's form, nor one that it can reach.", "known_errors": "This kind's check against measurements passed for structures, and missed for energies and levels. In r²SCAN+rVV10, 25 bond lengths of adatoms on metals, Si and Ge were off by a mean 1.3% (0.03 Å), and the commonest site was right in all 30 layers, though for I on Ni(100) the lowest structure was a rebuilt one, and not the measured overlayer. It overbound H, O, Cl and I on metals by a mean 12% of the bond to the free atom (0.41 eV in 14 cases, against a mark of 8%), and by 28% in the four with a halogen. On those 14, rev-vdW-DF2 erred by 12% and RPBE by 5%. They take the lowest calculated coverage, which can be below the measured one. In r²SCAN+rVV10, eight changes of a work function, ionisation energy or electron affinity were off by a mean 38% (0.51 eV, against a mark of 25%), and 11 of 12 measured signs were right. The largest error was 87% (2.6 eV), for O on diamond, where the search found a rebuilt layer that the real surface needn't have. Against nine measured enthalpies of reactions among main-group gases, the bare electronic energies were off by a mean 2% (0.16 eV) in r²SCAN+rVV10, 8% in RPBE, 5% in rev-vdW-DF2 and 2% in HSE06. Against four of tungsten's fluorides, which also lack spin–orbit coupling, r²SCAN+rVV10 overbound by a mean 7% (0.9 eV). Removal energies haven't been checked against measurements, and aren't etch rates. They can jump by several eV between coverages, with how well the hole heals. Of about 1,600 whose remaining atoms another calculation also reached, a fifth were over 10% lower with the rest in its lowest known form. RPBE's removal energies can be far below the others'. In one test each on Si, TiN and HfO₂, relaxing the slabs in RPBE at its own volume raised them by 1, 5 and 19% (up to 0.65 eV), which closed under a fifth of that difference. A second search, twice as hard and from another seed, ended over 0.05 eV a cell above or below the first in 3 of 78 plain overlayers, and in 33 of 76 rebuilt layers. Those 33 differed by a median 3% of the mean reaction energy (0.04 eV), and four by over 10%. On the same structures and one k-point, VASP differed from our DFT code by a mean 0.7% in both 173 reaction energies (0.01 eV) and 100 removal energies (0.03 eV). Lower structures can still have been missed. A rebuilt layer's shift of levels depends on the structure that its search ended in, which all the methods share. In 76 such layers a second search moved it by a mean 22% (0.24 eV) in r²SCAN+rVV10, and by up to 2 eV, with a change of sign. It moved 78 plain overlayers' shifts by a mean 4%, and seven of those by 0.05 to 0.5 eV. ", "lowest_structure_in_r²SCAN+rVV10": "Back bonds broken in the cell: 21. Added atoms that lie beneath a neighbour: 6. Atoms other than H, N, O, S and halogens that lie over 1.2 Å from the starting places that they best match: 3 Ag (up to 5.1 Å; 3 lifted by over 1.5 Å, and at most 4.6).", "reaction_energies_eV (negative is downhill)": [{"reaction": "1/2 Br₂(g) → Br(surface)", "mean_from_the_starting_surface": {"r²SCAN+rVV10": -1.44, "RPBE": -0.8, "rev-vdW-DF2": -1.18}, "methods_on_its_sign": "they agree", "mean_from_6_to_9_in_the_cell": {"r²SCAN+rVV10": -0.94, "RPBE": -0.61, "rev-vdW-DF2": -0.78}}, {"reaction": "Br(g) → Br(surface)", "mean_from_the_starting_surface": {"r²SCAN+rVV10": -2.61, "RPBE": -1.92, "rev-vdW-DF2": -2.42}, "methods_on_its_sign": "they agree"}, {"reaction": "HBr(g) → Br(surface) + 1/2 H₂(g)", "mean_from_the_starting_surface": {"r²SCAN+rVV10": -0.91, "RPBE": -0.33, "rev-vdW-DF2": -0.73}, "methods_on_its_sign": "they agree"}], "taking_off_an_atom": {"about": "The energy to take one atom of the surface into the gas, alone or with ligands from within 5 Å. PET-MAD-S ranked up to 12 unlike atoms that have enough within that reach, mostly with only their own and the nearest others, and DFT relaxed what the easiest of those left behind. That had no further search, so each value is an upper bound on its reaction's energy in this cell. A lone atom was taken from a modified site. Bonds and moves are net changes, since a like atom can drop into the hole. Only these products were tried.", "from_this_surface": [{"leaves_as": "Ag(g)", "its_unpaired_electrons_in_r²SCAN+rVV10": 1, "energy_eV": {"r²SCAN+rVV10": 3.61, "RPBE": 3.08, "rev-vdW-DF2": 3.29}, "methods_on_the_sign": "they agree", "bonds_cut": {"Ag–Ag": 1, "Ag–Br": 4}, "net_bonds_gained_by_the_rest": {"Ag–Br": 8}, "atoms_tried": 3, "largest_move_of_the_rest_Å": 2.1}, {"leaves_as": "AgBr(g)", "its_unpaired_electrons_in_r²SCAN+rVV10": 0, "energy_eV": {"r²SCAN+rVV10": 2.08, "RPBE": 0.95, "rev-vdW-DF2": 1.8}, "methods_on_the_sign": "they agree", "bonds_cut": {"Ag–Ag": 1, "Ag–Br": 2}, "net_bonds_gained_by_the_rest": {"Ag–Ag": 1}, "its_ligands": "It had 1 of its 1 ligand already.", "atoms_tried": 3, "largest_move_of_the_rest_Å": 3.25}], "from_the_starting_surface": [{"leaves_as": "Ag(g)", "its_unpaired_electrons_in_r²SCAN+rVV10": 1, "energy_eV": {"r²SCAN+rVV10": 3.88, "RPBE": 2.57, "rev-vdW-DF2": 3.41}, "methods_on_the_sign": "they agree", "bonds_cut": {"Ag–Ag": 9}, "atoms_tried": 1, "largest_move_of_the_rest_Å": 0.06}]}, "the_modified_layer": {"about": "All in r²SCAN+rVV10, as means over each group. For the surface's own atoms, two numbers are the values before and after the modification. Bonds are judged by distance. A back bond joins two of the starting surface's atoms, other than H and terminal groups, and counts as broken once it's 25% longer or another atom has gone into it. ICOHP (more negative for a stronger covalent bond, and not a bond energy) and the bond order ICOBI come from our DFT code's own, still provisional projection, and compare only between bonds of the same elements. Bader's charges are left out where their basins are in doubt. Löwdin's depend on the projection, and show only trends.", "added_atoms": [{"atoms": "2 Br, bonded to 4 Ag, with at least one of those over 0.6 Å above it", "height_over_those_Å": 1.43, "Bader_charge_e": -0.42, "Löwdin_charge_e": -0.45, "Br–Ag": {"length_Å": 2.791, "range_Å": [2.61, 3.04], "ICOHP_eV": -0.84, "ICOBI": 0.15}}, {"atoms": "2 Br, bonded to 5 Ag, with at least one of those over 0.6 Å above it", "height_over_those_Å": 0.13, "Bader_charge_e": -0.44, "Löwdin_charge_e": -0.46, "Br–Ag": {"length_Å": 2.877, "range_Å": [2.72, 3.05], "ICOHP_eV": -0.62, "ICOBI": 0.1}}, {"atoms": "2 Br, bonded to 3 Ag, with at least one of those over 0.6 Å above it", "height_over_those_Å": 1.19, "Bader_charge_e": -0.45, "Löwdin_charge_e": -0.47, "Br–Ag": {"length_Å": 2.735, "range_Å": [2.61, 2.88], "ICOHP_eV": -0.97, "ICOBI": 0.17}}, {"atoms": "2 Br, bonded to 2 Ag", "height_over_those_Å": 0.87, "Bader_charge_e": -0.44, "Löwdin_charge_e": -0.45, "Br–Ag": {"length_Å": 2.505, "range_Å": [2.47, 2.54], "ICOHP_eV": -1.87, "ICOBI": 0.38}}, {"atoms": "1 Br, bonded to 3 Ag", "height_over_those_Å": 1.04, "Bader_charge_e": -0.43, "Löwdin_charge_e": -0.46, "Br–Ag": {"length_Å": 2.747, "range_Å": [2.67, 2.8], "ICOHP_eV": -0.89, "ICOBI": 0.15}}], "lowest_and_highest_added_atom_over_the_starting_top_Å": [0.69, 4.88], "mean_distance_to_the_nearest_like_added_atom_Å": {"Br": 3.69}, "the_surface's_atoms": [{"atoms": "6 Ag, bonded to 2 Br of the added atoms", "rise_Å": -0.01, "Bader_charge_e": [-0.02, 0.24], "change_of_Löwdin_charge_e": 0.3, "back_bonds_an_atom": {"before": 9.0, "kept": 8.2, "broken": 0.8}, "kept_back_bonds": {"to": "Ag", "length_Å": [2.881, 2.908], "ICOHP_eV": [-0.62, -0.57], "ICOBI": [0.098, 0.088]}}, {"atoms": "1 lifted Ag, bonded to 2 Br of the added atoms", "rise_Å": 4.57, "Bader_charge_e": [-0.02, 0.42], "change_of_Löwdin_charge_e": 0.4, "back_bonds_an_atom": {"before": 9.0, "kept": 1.0, "broken": 8.0}, "kept_back_bonds": {"to": "Ag", "length_Å": [2.883, 2.885], "ICOHP_eV": [-0.66, -0.49], "ICOBI": [0.108, 0.09]}}, {"atoms": "3 Ag, bonded to 3 Br of the added atoms", "rise_Å": 0.02, "Bader_charge_e": [-0.02, 0.27], "change_of_Löwdin_charge_e": 0.31, "back_bonds_an_atom": {"before": 9.0, "kept": 7.3, "broken": 1.7}, "kept_back_bonds": {"to": "Ag", "length_Å": [2.88, 2.905], "ICOHP_eV": [-0.61, -0.57], "ICOBI": [0.097, 0.091]}}, {"atoms": "2 lifted Ag, bonded to 4 Br of the added atoms", "rise_Å": 3.24, "Bader_charge_e": [-0.02, 0.48], "change_of_Löwdin_charge_e": 0.46, "back_bonds_an_atom": {"before": 9.0, "kept": 1.5, "broken": 7.5}, "kept_back_bonds": {"to": "Ag", "length_Å": [2.883, 3.231], "ICOHP_eV": [-0.66, -0.25], "ICOBI": [0.108, 0.041]}}], "broken_back_bonds_in_the_cell": 21}, "levels_eV": {"work_function_before_and_after": {"r²SCAN+rVV10": [4.5, 6.21], "RPBE": [4.26, 5.89], "rev-vdW-DF2": [4.74, 6.17]}, "its_change": {"r²SCAN+rVV10": 1.71, "RPBE": 1.63, "rev-vdW-DF2": 1.44}}, "other_structures": {"others_that_r²SCAN+rVV10_relaxed_to_within_0.01_to_0.2_eV_a_cell": 7, "some_with_other_sites_or_bonds (which needn't be the next lowest)": [{"r²SCAN+rVV10_energy_above_this_one_eV_a_cell": 0.02, "added_atoms": "3 Br bonded to 4 Ag, with at least one of those over 0.6 Å above it; 2 Br bonded to 2 Ag; 2 Br bonded to 5 Ag, with at least one of those over 0.6 Å above it; 1 Br bonded to 3 Ag; 1 Br bonded to 3 Ag, with at least one of those over 0.6 Å above it. Broken bonds of the surface's own: 19."}]}, "structure": {"about": "Relaxed in r²SCAN+rVV10, in Cartesian Å, and without its 36 deepest atoms.", "cell": [[9.985, 0.0, 0.0], [-4.993, 8.648, 0.0], [0.0, 0.0, 29.0]], "added": ["Br -1.50 7.59 16.27", "Br 2.41 4.59 16.06", "Br 7.59 0.39 13.78", "Br 4.95 2.96 13.64", "Br 1.32 1.64 13.62", "Br 5.65 6.57 13.59", "Br -1.28 4.00 12.45", "Br -0.92 7.57 12.22", "Br 1.93 5.59 12.09"], "others": ["Ag 0.49 6.16 15.96", "Ag 3.03 6.62 14.67", "Ag 3.88 0.78 14.59", "Ag 9.10 1.39 11.53", "Ag -3.39 8.65 11.45", "Ag 4.18 7.20 11.40", "Ag 4.06 1.51 11.38", "Ag 6.61 2.77 11.38", "Ag 1.58 8.53 11.36", "Ag 4.23 4.35 11.35", "Ag -3.16 5.71 11.34", "Ag 1.54 2.97 11.34", "Ag 8.31 0.00 9.10", "Ag -1.65 2.87 9.10", "Ag 0.81 1.42 9.09", "Ag 5.82 7.18 9.08", "Ag -1.68 8.62 9.06", "Ag 5.80 1.41 9.05", "Ag 3.30 2.88 9.04", "Ag 5.83 4.31 9.03", "Ag 3.32 5.77 9.03", "Ag 0.82 7.19 9.02", "Ag 0.82 4.32 9.01", "Ag -1.65 5.75 9.01"]}, "run_times": ["r²SCAN+rVV10 relaxation of the starting surface in our DFT code, with other functionals' single points (60 atoms): 1,035 s on 16 vCPUs (AMD EPYC).", "r²SCAN+rVV10 relaxations of a gas in our DFT code, with other functionals' single points, 6 runs (1 to 2 atoms): 29 to 625 s each on 8 vCPUs (AMD EPYC).", "relaxations with the treatment undone, on the learned potential PET-MAD-S (1.6): 23 s on 32 vCPUs (AMD EPYC 9755).", "r²SCAN+rVV10 relaxations of the surfaces that products leave behind, in our DFT code, with other functionals' single points, 2 runs (59 to 68 atoms): 558 to 3,475 s each on 32 vCPUs (AMD EPYC, AMD EPYC 9755).", "basin hopping on the learned potentials PET-MAD-XS and PET-MAD-S (1.6), 2 runs (69 atoms): 1,061 to 1,090 s each on 16 vCPUs (AMD EPYC, Intel Xeon).", "random changes to structures, with no calculation, 2 runs: 6 to 7 s each on 4 vCPUs (AMD EPYC).", "relaxations with a learned potential, and not DFT, 6 runs (69 atoms): 2 to 38 s each on one shared H100.", "r²SCAN+rVV10 relaxations of a coverage's candidates in our DFT code, with other functionals' single points (69 atoms): 3,549 s on 32 vCPUs (AMD EPYC)."]}